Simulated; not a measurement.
{"material": "amorphous Ga₂₆S₇₄", "nominal_atomic_percent": {"Ga": 26.0, "S": 74.0}, "how_its_cells_were_made": "A learned potential (a NEP) cooled 6 melts of about 100 atoms (starting temperature 1200 K) at 0.7 K/ps, under 0.3 GPa, and another, PET-MAD, annealed them. VASP, in r²SCAN+rVV10 without spin, then relaxed each glass's atoms and volume at 0 K. The melts were cooled under a load, which was chosen to bring six trial glasses near their measured densities. So fast a quench leaves more disorder than a real glass has, and the composition may really crystallise or unmix.", "cell": "Number 5 of 6. One cell's values scatter about the glass's.", "atoms_in_the_cell": {"Ga": 26, "S": 74}, "structure": {"method": "A learned potential's quench, last relaxed in r²SCAN+rVV10 by our DFT code.", "cubic_cell_side_angstrom": 13.567, "positions_angstrom": {"Ga": [[2.94, 3.68, 3.91], [11.57, 0.31, 0.76], [2.51, 7.45, 11.01], [10.82, 1.26, 10.98], [9.72, 4.46, 4.06], [6.46, 8.72, 2.29], [5.24, 2.71, 0.66], [9.54, 8.04, 3.25], [3.97, 0.68, 4.18], [0.79, 0.97, 5.92], [3.83, 6.79, 3.16], [5.17, 5.04, 11.83], [10.96, 1.07, 4.56], [8.77, 2.47, 1.65], [13.1, 3.66, 3.9], [11.41, 13.45, 7.68], [11.93, 3.53, 6.96], [7.12, 9.96, 12.48], [4.69, 0.3, 8.91], [1.01, 12.17, 8.42], [12.31, 9.76, 7.26], [6.95, 6.57, 5.23], [5.0, 6.45, 8.6], [9.89, 8.68, 10.88], [8.2, 0.87, 12.39], [8.96, 7.67, 13.45]], "S": [[4.79, 7.09, 10.93], [9.89, 0.79, 9.04], [2.6, 1.32, 8.93], [1.26, 3.73, 2.29], [6.13, 6.59, 3.06], [10.09, 2.87, 5.75], [7.83, 3.65, 3.23], [6.69, 8.02, 0.09], [3.78, 9.68, 13.13], [1.97, 9.26, 12.36], [3.05, 5.22, 8.44], [7.05, 1.17, 0.74], [2.89, 11.2, 9.44], [5.31, 0.19, 11.11], [4.71, 2.51, 2.95], [6.29, 8.59, 6.1], [4.52, 9.99, 2.41], [2.59, 12.74, 3.19], [4.55, 8.18, 7.06], [0.89, 5.86, 11.23], [3.23, 8.95, 3.56], [11.31, 9.37, 4.29], [5.07, 3.45, 10.21], [12.79, 12.06, 1.38], [9.19, 2.9, 11.72], [6.0, 1.59, 7.59], [12.39, 7.57, 8.67], [1.02, 12.37, 0.41], [13.18, 1.34, 3.99], [1.54, 0.11, 10.16], [6.4, 4.74, 6.39], [10.71, 6.45, 8.24], [1.33, 12.41, 6.26], [6.87, 0.37, 6.2], [12.8, 7.97, 4.66], [13.03, 1.58, 7.71], [2.79, 2.1, 5.61], [1.15, 5.78, 1.76], [10.37, 9.47, 6.17], [10.34, 7.05, 1.46], [8.15, 9.78, 3.22], [5.48, 12.86, 5.13], [3.4, 2.13, 12.99], [3.14, 5.62, 4.89], [11.12, 4.56, 8.86], [10.68, 12.77, 5.72], [11.45, 4.39, 2.64], [9.94, 3.55, 13.55], [12.92, 2.01, 13.49], [2.07, 8.36, 8.9], [2.06, 0.19, 1.47], [6.98, 5.47, 8.26], [12.41, 8.43, 10.66], [12.96, 1.88, 11.46], [0.42, 9.19, 5.83], [4.23, 11.8, 8.04], [12.41, 11.45, 8.8], [9.25, 6.65, 11.45], [6.25, 10.2, 10.4], [7.41, 9.05, 9.19], [10.21, 13.25, 12.57], [7.26, 13.33, 10.68], [4.28, 11.69, 12.56], [3.36, 3.53, 11.47], [6.16, 4.68, 0.16], [9.32, 9.87, 9.06], [1.94, 6.74, 7.66], [9.26, 6.54, 4.99], [6.01, 11.64, 0.07], [12.89, 6.89, 12.02], [10.04, 0.68, 2.46], [9.41, 9.93, 12.75], [3.04, 6.16, 1.09], [13.49, 4.66, 5.85]]}}, "density": {"method": "The volume that VASP's r²SCAN+rVV10 gave after the learned potential's quench.", "known_error": "It was about 4% under the measured density in 32 chalcogenide glasses and films.", "g_per_cm3": 2.78}, "thermal_conductivity": {"method": "Calculated by the harmonic theory of Allen and Feldman, in r²SCAN+rVV10 without spin, by our plane-wave PAW DFT code. That relaxed the cell's atoms again at its volume, to 0.003 eV/Å, and found its force constants by perturbation theory, at 420 eV and Γ. They were interpolated to 4×4×4 wavevectors. The long-ranged forces of the Born charges are left out in this cell, where the filled and empty levels at that k-point, which may be a defect's, lie within 0.5 eV, and the levels there are smeared by 0.05 eV. A mode's diffusivity sums its couplings to the others by the heat flux, and we gave that sum's delta function a Gaussian's standard deviation of 0.61 meV, which is four spacings of the lower half of the modes. The modes have Bose–Einstein statistics, and the structure is frozen at every temperature. Anharmonicity, the long free paths of sound waves, any electrons' heat and a film's interfaces are left out.", "known_error": "It usually reads low, and it failed its check on changes. For about 35 chalcogenide glasses and films at room temperature, it gave a median of about 0.75 of the measured value, and 0.6 to 1.15 for eight in ten. Most bulk selenides read about 0.7, as did Ge₂Sb₂Te₅, the best-measured film, while one laboratory's films and two Te-rich glasses mostly read high. It followed the changes among bulk Ge–Ga–Se glasses, but among like tellurides it did worse than assuming none. Other temperatures are unchecked, and many such glasses soften or crystallise below 600 K.", "at_300_k_w_per_m_k": 0.198, "along_x_y_and_z_at_300_k_w_per_m_k": [0.206, 0.161, 0.229], "by_temperature_w_per_m_k": {"100 K": 0.167, "150 K": 0.183, "200 K": 0.191, "250 K": 0.196, "300 K": 0.198, "400 K": 0.201, "500 K": 0.203, "600 K": 0.203}}, "run_times": ["r²SCAN+rVV10 relaxation, perturbation theory and Allen–Feldman sums in our DFT code (100 atoms): 610 s on 16 vCPUs (AMD EPYC)."]}